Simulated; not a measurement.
{"material": "amorphous In₉₄W₆ oxide", "family": "amorphous oxide semiconductors", "design": {"base": "In", "second": "W", "second_percent": 6, "third": null, "third_percent": 0, "fourth": null, "fourth_percent": 0}, "nominal_atomic_percent": {"In": 36.29, "O": 61.39, "W": 2.32}, "method": "One cell of this glass, which learned potentials quenched from the melt and DFT then relaxed. One cell's values scatter about the glass's. Springs kept the hot anions from pairing. So fast a quench leaves more disorder than a real glass has, and the composition may really crystallise or unmix. VASP then calculated the cells in r²SCAN+rVV10 at one k-point, without spin. A cell counts as relaxed if no force is over 0.15 eV/Å. A learned potential proposes how the ions follow a strain or a field, and directions in which it slides are pinned. That can leave one cell's modulus a fifth too high. The moduli are Voigt's averages, an upper bound. Neighbours are counted within 1.32 times the cation's usual distance to its three nearest anions, and their means are over the cations. The mean bond length averages each kind of bond's median. The formation energy is from the elements' crystals and molecules, whose runs had their own cutoff and k-meshes, with no correction. The electrons' responses are plain r²SCAN's. The spectrum is of independent electrons on a finer mesh, with the empty bands raised by HSE06's shift. Tauc's line is fitted where α is 30,000 to 200,000 per cm, and no gap is given where it ends well below the cells' lowest transitions. The index is at 633 nm, from ε∞ in a finite field, with that spectrum's dispersion.", "check_against_measurements": {"summary": "Against measurements on dense films and bulk glasses of oxides and oxynitrides, this method's mean error, and its root-mean-square error in a change, were: density 1% low and 5% (45 cases); Young's modulus 18% low and 21% (29 cases); index 1% high and 3% (34 cases); dielectric constant κ 3% low and 37% (76 cases); Tauc gap 13% low and 23% (31 cases, and 1 with no value). Over amorphous materials of all sorts, they were 1% high and 2% for 50 bond lengths, and 1% high and 13% for 53 coordination numbers. No formation energy or thermal conductivity was compared.", "properties": {"density": {"bar": "met", "least_change_taken_as_resolved": "12%"}, "Young's modulus": {"bar": "missed, with an error in a change of 21% (23% among films), against a bar of 11% and 64% for predicting no change", "least_change_taken_as_resolved": "26%"}, "refractive index": {"bar": "missed, with an error in a change of 4.1% among films, against a bar of 3.5% and 19% for predicting no change", "least_change_taken_as_resolved": "7%"}, "dielectric constant κ": {"bar": "missed, with an error in a change of 37% (45% among films), against a bar of 15% and 90% for predicting no change", "least_change_taken_as_resolved": "57%"}, "mean bond length": {"bar": "missed, with an error in a change of 2.7% among films, against a bar of 2% and 22% for predicting no change", "least_change_taken_as_resolved": "4%"}, "mean coordination number": {"bar": "missed, with an error in a change of 13% (15% among films), against a bar of 10% and 69% for predicting no change", "least_change_taken_as_resolved": "17%"}}}, "atoms_in_the_cell": {"In": 36, "O": 63, "W": 3}, "density_g_per_cm3": 6.905, "youngs_modulus_gpa": 107.602, "mean_coordination": 5.59, "mean_bond_length_angstrom": 2.142, "formation_energy_ev_per_atom": -1.831, "bulk_modulus_gpa": 106.221, "shear_modulus_gpa": 40.417, "failures": [], "structure_from_the_learned_potential": {"cubic_cell_side_angstrom": 11.129, "positions_angstrom": {"In": [[7.107, 1.798, 6.545], [1.883, 8.031, 3.289], [9.386, 1.607, 4.032], [8.13, 10.081, 5.794], [9.492, 9.293, 2.641], [3.915, 9.909, 10.947], [10.525, 3.846, 0.841], [8.975, 6.905, 8.744], [8.724, 3.567, 9.344], [10.37, 7.491, 5.648], [10.928, 2.936, 6.671], [6.483, 0.406, 2.682], [10.762, 7.245, 0.576], [3.435, 7.185, 9.048], [6.152, 1.14, 9.732], [1.709, 2.852, 3.974], [3.237, 1.853, 6.902], [0.545, 1.416, 9.659], [0.932, 8.835, 8.381], [2.694, 5.193, 1.155], [4.805, 10.233, 7.368], [7.233, 3.455, 1.37], [3.779, 2.0, 1.45], [2.414, 5.072, 6.386], [4.925, 8.077, 2.471], [1.054, 11.001, 1.736], [0.513, 5.615, 8.929], [9.012, 0.676, 0.865], [7.718, 6.239, 2.872], [4.949, 3.665, 4.137], [5.789, 4.449, 7.919], [10.674, 5.107, 3.514], [8.144, 4.956, 6.072], [3.621, 10.821, 3.947], [0.78, 10.792, 5.524], [2.705, 3.57, 9.585]], "O": [[6.074, 9.334, 5.887], [0.964, 3.154, 10.82], [10.901, 3.001, 2.998], [4.022, 6.166, 5.493], [10.094, 6.112, 7.175], [8.992, 3.001, 5.784], [0.553, 6.843, 4.203], [10.27, 0.119, 2.695], [6.538, 6.53, 6.409], [5.885, 1.693, 0.665], [8.838, 8.846, 7.732], [9.1, 8.751, 4.601], [8.978, 4.709, 2.06], [7.817, 10.264, 1.761], [3.199, 10.958, 6.045], [2.424, 1.569, 8.806], [6.313, 4.536, 2.911], [4.669, 7.846, 10.823], [3.819, 3.945, 7.837], [6.891, 2.741, 8.653], [3.903, 8.6, 4.316], [5.215, 1.179, 7.362], [9.021, 5.96, 4.556], [4.397, 8.136, 7.295], [5.226, 10.474, 9.458], [1.615, 10.036, 3.746], [0.482, 8.825, 1.682], [8.869, 2.738, 0.108], [10.931, 0.419, 0.134], [6.223, 7.384, 3.996], [10.134, 2.312, 8.482], [3.166, 3.867, 2.744], [10.823, 10.698, 8.58], [3.858, 3.663, 0.163], [10.953, 7.548, 9.625], [9.944, 0.296, 5.573], [3.171, 7.052, 2.002], [2.754, 0.34, 0.443], [1.869, 6.745, 7.677], [2.281, 5.722, 10.213], [1.208, 3.996, 7.876], [6.827, 4.923, 10.951], [3.331, 3.305, 5.361], [0.709, 4.345, 5.212], [7.806, 0.02, 7.591], [9.168, 9.287, 10.308], [7.355, 0.648, 4.754], [8.163, 0.466, 10.005], [2.603, 9.076, 9.477], [4.725, 10.114, 2.052], [7.402, 7.509, 9.919], [6.316, 3.733, 5.93], [0.525, 8.967, 6.42], [4.88, 1.528, 3.406], [7.839, 5.104, 8.159], [0.561, 5.547, 1.544], [5.121, 5.942, 9.247], [9.909, 5.233, 10.119], [2.315, 1.194, 2.883], [8.047, 1.854, 2.449], [9.153, 7.44, 1.839], [1.241, 1.678, 5.827], [6.33, 6.982, 1.388]], "W": [[5.248, 7.532, 5.66], [6.149, 6.59, 10.713], [9.059, 10.323, 8.92]]}}, "structure_relaxed_by_dft": {"cubic_cell_side_angstrom": 11.104, "positions_angstrom": {"In": [[7.061, 1.788, 6.517], [1.889, 8.001, 3.312], [9.358, 1.605, 4.024], [8.095, 10.039, 5.768], [9.475, 9.267, 2.608], [3.907, 9.877, 10.922], [10.517, 3.837, 0.84], [8.945, 6.911, 8.723], [8.693, 3.569, 9.332], [10.345, 7.476, 5.645], [10.891, 2.913, 6.673], [6.449, 0.408, 2.652], [10.769, 7.215, 0.557], [3.407, 7.155, 9.031], [6.128, 1.141, 9.699], [1.69, 2.839, 3.964], [3.226, 1.847, 6.891], [0.58, 1.394, 9.662], [0.932, 8.84, 8.347], [2.692, 5.192, 1.159], [4.758, 10.182, 7.375], [7.222, 3.457, 1.378], [3.756, 2.003, 1.438], [2.397, 5.06, 6.354], [4.927, 8.073, 2.473], [1.056, 10.956, 1.735], [0.498, 5.607, 8.88], [8.992, 0.68, 0.855], [7.71, 6.243, 2.861], [4.916, 3.692, 4.131], [5.774, 4.476, 7.877], [10.645, 5.095, 3.516], [8.125, 4.936, 6.055], [3.616, 10.817, 3.956], [0.756, 10.766, 5.501], [2.717, 3.582, 9.568]], "O": [[6.062, 9.282, 5.923], [1.011, 3.115, 10.849], [10.864, 2.977, 2.987], [3.996, 6.113, 5.406], [10.083, 6.082, 7.167], [8.956, 2.983, 5.784], [0.571, 6.806, 4.224], [10.249, 0.112, 2.699], [6.478, 6.453, 6.399], [5.868, 1.687, 0.666], [8.854, 8.828, 7.682], [9.102, 8.737, 4.573], [8.961, 4.698, 2.071], [7.793, 10.233, 1.735], [3.178, 10.92, 6.047], [2.457, 1.566, 8.81], [6.284, 4.554, 2.896], [4.622, 7.815, 10.826], [3.81, 3.968, 7.812], [6.865, 2.748, 8.622], [3.908, 8.579, 4.328], [5.191, 1.155, 7.355], [8.997, 5.968, 4.556], [4.348, 8.077, 7.26], [5.238, 10.424, 9.446], [1.622, 10.01, 3.738], [0.525, 8.787, 1.666], [8.853, 2.737, 0.114], [10.91, 0.382, 0.133], [6.24, 7.387, 3.997], [10.124, 2.314, 8.503], [3.146, 3.871, 2.746], [10.819, 10.693, 8.532], [3.879, 3.679, 0.168], [10.934, 7.548, 9.584], [9.901, 0.301, 5.572], [3.185, 7.024, 2.033], [2.747, 0.328, 0.434], [1.86, 6.728, 7.633], [2.247, 5.718, 10.197], [1.214, 3.967, 7.868], [6.859, 4.942, 10.93], [3.307, 3.283, 5.351], [0.68, 4.321, 5.209], [7.782, 0.015, 7.572], [9.166, 9.275, 10.27], [7.301, 0.62, 4.733], [8.149, 0.484, 9.974], [2.631, 9.092, 9.401], [4.715, 10.113, 2.076], [7.352, 7.548, 9.855], [6.291, 3.718, 5.896], [0.557, 8.934, 6.377], [4.86, 1.548, 3.404], [7.828, 5.11, 8.146], [0.576, 5.534, 1.559], [5.1, 5.93, 9.247], [9.902, 5.227, 10.127], [2.301, 1.191, 2.869], [8.016, 1.849, 2.45], [9.156, 7.414, 1.817], [1.227, 1.661, 5.822], [6.346, 7.025, 1.379]], "W": [[5.212, 7.5, 5.636], [6.14, 6.593, 10.69], [9.043, 10.322, 8.884]]}}, "run_times": ["melt and quench on the learned potential PET-MAD-S 1.6 (with VASP's single points, to correct its pressure), 4 runs (98 atoms): 4,251 to 7,022 s each on 16 vCPUs (AMD EPYC).", "r²SCAN+rVV10 relaxation in VASP, 6 runs (98 to 102 atoms): 531 to 3,139 s each on 16 vCPUs (AMD EPYC).", "r²SCAN response to a field in VASP, 4 runs (98 to 102 atoms): 1,544 to 3,180 s each on 16 vCPUs (AMD EPYC, Intel Xeon).", "r²SCAN+rVV10 force constants in VASP, 4 runs (98 to 102 atoms): 900 to 1,583 s each on 16 vCPUs (AMD EPYC, Intel Xeon).", "r²SCAN+rVV10 elastic constants in VASP, 6 runs (98 to 102 atoms): 1,394 to 2,948 s each on 16 vCPUs (AMD EPYC, Intel Xeon).", "HSE06 levels in VASP, 4 runs (98 to 102 atoms): 284 to 591 s each on 16 vCPUs (AMD EPYC).", "r²SCAN optical spectrum in VASP, 4 runs (98 to 102 atoms): 2,189 to 2,542 s each on 16 vCPUs (AMD EPYC).", "melt and quench on the learned potential PET-MAD-S 1.6, 2 runs (102 atoms): 2,861 to 2,880 s each on 16 vCPUs (Intel Xeon)."]}